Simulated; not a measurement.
{"formula": "Nb2MnSi2", "space_group": "C2/m", "property": "Bader charges", "method": {"name": "r²SCAN, with Bader's analysis of the density", "program": "our DFT code", "known_error": "In our tests on over 100 crystals, our DFT code's and VASP's mean charges of an element differed by 0.01 e in the median, and by about 0.3 e at most, in perchlorates, where our DFT code's match a calculation with all the electrons."}, "notes": ["Sites are numbered by element in the order of the structure's list, and are given only where an element's atoms differ by 0.05 e or more.", "A Bader charge is not an oxidation state: in a salt it's usually smaller, and in an alloy it also counts how the atoms share the space.", "Our own script averages the atoms' charges, and gives any maximum of the density on a bond between two like atoms of a non-metal or metalloid to those atoms.", "Electrons between the atoms, as in an electride, count as an atom's unless the density has a maximum there.", "The remaining notes are on the crystal's structure and ground state.", "r²SCAN can give a metal moments that are too large, or that the real one lacks, and can choose the wrong order."], "structure": {"cell": {"a": 10.101, "b": 3.593, "c": 9.245, "beta": 118.72}, "sites": [["Nb", "4i", 0.0179, 0, 0.1837], ["Nb", "4i", 0.1892, 0, 0.6087], ["Mn", "4i", 0.2881, 0, 0.1339], ["Si", "4i", 0.3687, 0, 0.9354], ["Si", "4i", 0.4752, 0, 0.613]], "relaxed_in": "r²SCAN", "starting_structure": "a calculated one from the Alexandria database"}, "values": {"mean_charges_e": {"Nb": 0.96, "Mn": -0.02, "Si": -0.95}, "charges_of_unlike_sites_e": {"Si1": -0.82, "Si2": -1.09}, "mean_basin_volumes_Å3": {"Nb": 14.9, "Mn": 11.9, "Si": 15.9}}, "ground_state": {"method": "r²SCAN", "program": "our DFT code", "energy_above_hull_meV_per_atom": 73, "magnetic_order": "antiferromagnetic"}, "run_times": {"this_property": ["Our DFT code, r²SCAN single point with Bader charges (20 atoms, 320 k-points, spin-polarised): 2.2 min on 16 vCPUs (Intel Xeon)."]}}